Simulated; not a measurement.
{"formula": "Mg4SnGe", "space_group": "R-3m", "property": "band gap", "method": {"name": "HSE06, without phonons or spin–orbit coupling, but for the values that name the coupling", "program": "dft", "known_error": "In our tests on 27 semiconductors to which it gave under 1 eV, HSE06 missed the measured gap by 0.2 eV on average."}, "notes": ["The change that spin–orbit coupling makes to the gap is from HSE06 made self-consistent with it.", "The gap with the coupling is the one to compare with measurement.", "In our tests on 16 gaps under 4 eV, HSE06 with the coupling was 0.2 eV narrower than measured on average, and it can be 1 eV narrower in an ionic crystal.", "Coordinates of k are in the reciprocal axes of the conventional cell."], "structure": {"cell": {"a": 4.647, "c": 22.73}, "sites": [["Mg", "6c", 0, 0, 0.1279], ["Mg", "6c", 0, 0, 0.3785], ["Sn", "3a", 0, 0, 0], ["Ge", "3b", 0, 0, 0.5]], "relaxed_in": "r²SCAN", "starting_structure": "a calculated one from the Alexandria database"}, "values": {"band_gap_eV": 0.27, "gap_type": "indirect", "valence_top_at": "Γ", "conduction_bottom_at": "zone-boundary point k = (0, 0.5, 1)", "least_direct_gap_eV": 0.73, "least_direct_gap_at": "Γ", "band_gap_with_spin_orbit_eV": 0.12, "least_direct_gap_with_spin_orbit_eV": 0.57}, "ground_state": {"method": "r²SCAN", "program": "dft", "energy_above_hull_meV_per_atom": 18, "band_gap_eV": 0.2, "band_gap_with_spin_orbit_eV": 0.07, "magnetic_order": "none"}, "run_times": {"this_property": ["HSE06 single point with band energies, 2 runs (6 atoms, 108 k-points): 18 s (bands at 3 k-points) and 19 s (bands at 2 k-points) on 16 vCPUs (AMD EPYC).", "HSE06 single point (6 atoms, 36 k-points): 5 s on 16 vCPUs (AMD EPYC).", "HSE06+SOC single point (6 atoms, 36 k-points): 25 s on 16 vCPUs (AMD EPYC).", "Together these used 18 vCPU-minutes."]}}